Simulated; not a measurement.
{"formula": "ZrSeS", "space_group": "P6_3mc", "property": "effective masses", "method": {"name": "r²SCAN+rVV10 without spin–orbit coupling or phonons, as the bare bands' conductivity masses, averaged over each edge's carriers at 300 K", "program": "The DFT code and BoltzTraP2 26.3.1", "known_error": "In our tests against HSE06 with spin–orbit coupling, r²SCAN's mean masses were 8% off for the electrons of 12 semiconductors and 13% off for the holes of nine, which were mostly too light."}, "notes": ["A carrier's mass is the harmonic mean over directions.", "The distance to the next band is the least at one k-point, among the states within 0.1 eV of the edge.", "Spin–orbit coupling splits a degenerate valence top, and can make the holes' density-of-states mass lighter."], "caution": "The crystal's structure or ground state is in some doubt; see the notes after the results.", "structure": {"cell": {"a": 3.732, "c": 12.207}, "sites": [["Zr", "2b", "1/3", "2/3", 0], ["Se", "2a", 0, 0, 0.1327], ["S", "2b", "1/3", "2/3", 0.3865]], "relaxed_in": "r²SCAN+rVV10", "starting_structure": "a calculated one from the Open Quantum Materials Database"}, "values": {"electron_mass_mₑ": 0.75, "electron_masses_by_direction_mₑ": {"in the ab plane": 0.51, "along c": 28}, "electron_density_of_states_mass_mₑ": 5.1, "effective_density_of_conduction_states_at_300_K_per_cm3": 2.9e+20, "conduction_bottom_at": "M", "distance_to_the_next_conduction_band_eV": 0.0, "hole_mass_mₑ": 0.46, "hole_masses_by_direction_mₑ": {"in the ab plane": 0.33, "along c": 2.1}, "hole_density_of_states_mass_mₑ": 1.1, "effective_density_of_valence_states_at_300_K_per_cm3": 2.8e+19, "valence_top_at": "Γ", "distance_to_the_next_valence_band_eV": 0.0}, "ground_state": {"method": "r²SCAN+rVV10", "program": "dft", "energy_above_hull_meV_per_atom": 5, "magnetic_order": "none"}, "notes_on_the_results": {"notes": ["Two bands meet at the valence top, to within 5 meV.", "The remaining notes are on the crystal's structure and ground state.", "The crystal's relaxation began in space group Cmc2_1 with 6 atoms in the primitive cell, and ended within 0.03 Å of the higher symmetry of space group P6_3mc.", "At its size, the gap in r²SCAN+rVV10 is typically 20 to 40% too narrow, by our tests, and can be under half the real one."]}, "run_times": {"this_property": ["r²SCAN+rVV10 single point with band energies (6 atoms, 168 k-points, bands at 86 k-points): 17 s on 4 vCPUs (AMD EPYC).", "r²SCAN+rVV10 single point with band energies, 4 runs (6 atoms, 168 k-points): from 10 s to 17 s (both of those: bands at 320 k-points) on 16 vCPUs (AMD EPYC), summing to 55 s.", "BoltzTraP2, band interpolation and Boltzmann transport (6 atoms, 7 bands, 592 irreducible k-points): 9 s on 4 vCPUs (AMD EPYC).", "Together these used 16 vCPU-minutes."]}}